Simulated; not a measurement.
{"formula": "K4Mg3H10", "space_group": "I4/mmm", "property": "Bader charges", "method": {"name": "r²SCAN, with Bader's analysis of the density", "program": "our DFT code", "known_error": "In our tests on over 100 crystals, our DFT code's and VASP's mean charges of an element differed by 0.01 e in the median, and by about 0.3 e at most, in perchlorates, where our DFT code's match a calculation with all the electrons."}, "notes": ["A Bader charge is not an oxidation state: in a salt it's usually smaller, and in an alloy it also counts how the atoms share the space.", "Our own script averages the atoms' charges, and gives any maximum of the density on a bond between two like atoms of a non-metal or metalloid to those atoms.", "The remaining notes are on the crystal's structure and ground state.", "The gap in r²SCAN is typically 20 to 30% too narrow, by our tests."], "structure": {"cell": {"a": 3.999, "c": 29.49}, "sites": [["K", "4e", 0, 0, 0.2987], ["K", "4e", 0, 0, 0.4326], ["Mg", "2a", 0, 0, 0], ["Mg", "4e", 0, 0, 0.1356], ["H", "4c", 0, 0.5, 0], ["H", "4e", 0, 0, 0.0677], ["H", "4e", 0, 0, 0.2032], ["H", "8g", 0, 0.5, 0.1352]], "relaxed_in": "r²SCAN", "starting_structure": "a calculated one from the Alexandria database"}, "values": {"mean_charges_e": {"K": 0.78, "Mg": 1.65, "H": -0.81}, "mean_basin_volumes_Å3": {"K": 20.2, "Mg": 6.1, "H": 13.7}}, "ground_state": {"method": "r²SCAN", "program": "our DFT code", "energy_above_hull_meV_per_atom": 0, "magnetic_order": "none"}, "run_times": {"this_property": ["Our DFT code, r²SCAN single point with Bader charges (17 atoms, 200 k-points): 16 s on 4 vCPUs (Intel Xeon)."]}}